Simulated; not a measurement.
{"formula": "Ti2TaMo2", "space_group": "R-3m", "property": "optical response and colour of a metal", "method": {"name": "r²SCAN", "program": "dft", "known_error": "In our tests on 21 metals, its reflectance near 633 nm missed the measured one by 4 percentage points in the median, but by 19 to 28 in copper, TiN and AuAl₂, and in an earlier test by 38 in VN."}, "notes": ["The spectrum is that of independent particles, without local fields or spin–orbit coupling. The free electrons' damping isn't calculated, but taken as 0.1 eV. The transitions between bands are smeared by 0.1 eV, and their lifetimes, which would smooth peaks and dips, are left out.", "A reflectance is a flat surface's at normal incidence, and the colour is that of its mirror reflection in daylight. They and ε are means over polarisations. The film is free-standing and has that mean ε, and the sunlight is AM1.5G. The sphere is far smaller than the wavelength, and a value for a range is a mean over photon energy. The dip is the lowest clear local minimum from 390 to 750 nm, and its place is only rough.", "These are the figures of the magnetic order that is given, and can change much with that order. The plasma energy and colour can be far off if the moments are false.", "The lowest plasmon is taken as the first energy at which ε₁ rises through zero with an ε₂ under 2, or under 5 if that zero is sharp. The strongest peak of energy loss can lie far higher. Over 8 eV ε₁ often grazes zero, so the plasmon can be many eV wide, and another zero could have counted. Its energy hasn't been tested against measurement."], "caution": "The crystal's structure or ground state is in some doubt; see the notes after the results.", "structure": {"cell": {"a": 4.505, "c": 14.006}, "sites": [["Ti", "6c", 0, 0, 0.2107], ["Ta", "3a", 0, 0, 0], ["Mo", "6c", 0, 0, 0.407]], "relaxed_in": "r²SCAN", "starting_structure": "a calculated one from the Alexandria database"}, "values": {"unscreened_plasma_energy_of_free_electrons_eV": 4.03, "least_unscreened_plasma_energy_over_polarisations_eV": 3.93, "polarisation_of_plasmon_and_onset": "none, as they are those of the mean ε", "lowest_plasmon_eV": 10.56, "interband_onset_eV": null, "reflectance_percent": {"450 nm": 53, "550 nm": 53, "633 nm": 55, "650 nm": 56}, "permittivity_at_633_nm": {"ε1": 0.42, "ε2": 22}, "dip_in_reflectance": {"wavelength_nm": 440, "reflectance_percent": 52}, "interband_ε2": {"0.5 eV": 123, "0.75 eV": 68, "1 eV": 42, "1.25 eV": 34, "1.5 eV": 31, "2 eV": 22, "3 eV": 23, "5 eV": 14}, "colour_CIELAB": {"L*": 78, "a*": 1, "b*": 1, "C*": 1}, "sunlight_absorbed_by_an_opaque_piece_percent": 38, "daylight_through_a_10_nm_film_percent": 20, "width_of_hyperbolic_range_eV": 0.0, "absorption_of_a_small_sphere_in_water_um2_per_um3": {"400 to 700 nm": 11, "700 to 1350 nm": 4.3}, "mean_interband_ε2_from_800_to_2500_nm": 54}, "ground_state": {"method": "r²SCAN", "program": "dft", "energy_above_hull_meV_per_atom": 0, "magnetic_order": "ferromagnetic", "kind_of_order_is_decided_in_this_method": false}, "notes_on_the_results": {"notes": ["The free electrons' plasma energy is 4.03 eV (3.9 across c and 4.2 along c). The mean ε₁ first rises through zero at 1.94 eV, but with an ε₂ of 22 that is too damped to count as a plasmon. The lowest zero that is sharp, or has little loss, is the plasmon at 10.56 eV.", "The mean ε₂ of the transitions between bands is already over 1 at 0.3 eV, the lowest energy that is looked at, so no onset is given. A clear window, in which it stays under 1 just above the plasmon, is looked for only where the plasmon lies under 5 eV.", "At 633 nm, by axis, ε is −0.96 + 21i across c and 3.2 + 24i along c.", "The absorption of a small sphere of it in water has no strong, clear peak between 0.5 and 5 eV, but rises to 29 μm² per μm³ by 5 eV. The sphere's plasmon needs ε₁ near −3.5 and a small ε₂.", "From 1.14 eV to 1.37 eV, ε₁ is negative for one polarisation and positive for another, and that is the widest of several such stretches. But to count as hyperbolic it has to be larger in size than ε₂ in both, and no such range is 0.05 eV wide. Within that stretch it comes nearest at 1.28 eV, where ε is −12 + 33i across c and 5.5 + 38i along c.", "The remaining notes are on the crystal's structure and ground state.", "The magnetic order is undecided, since the lowest states are too close to rank with confidence. DFT often gives a metal weak moments that the real one lacks, so this one's may not be real."]}, "run_times": {"this_property": ["r²SCAN single point with independent-particle optics (5 atoms, 11×11×11 k-mesh, 51 empty bands, spin-polarised): 31 min on 4 vCPUs (AMD EPYC)."]}}